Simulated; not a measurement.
{"formula": "InAl2Sb3", "space_group": "Cc", "property": "point defect", "of": {"defect": "Mg on Al's site", "site": ["Al", "4a", 0.0003, 0.253, 0.5006]}, "method": {"name": "r²SCAN+rVV10 supercell at one k-point, searched from several starting structures in PBEsol, corrected for its size, and set against HSE06's band edges", "program": "VASP 6.6.1, with our DFT code for the band edges and the permittivity, and pydefect 0.10.1 for the correction", "known_error": "Twenty-four acceptors' levels were 0.26 eV from measured ones on average, and mostly too deep; formation energies were 0.5 eV off for Schottky and Frenkel pairs, nearly all in halides, and a like calculation of neutral oxygen vacancies was 0.8 eV off."}, "notes": ["Only the nearest neighbours are listed, so longer bonds may be left out.", "The remaining notes are on the crystal's structure and ground state.", "The gap in r²SCAN+rVV10 is typically 20 to 30% too narrow, by our tests.", "With spin–orbit coupling a gap in r²SCAN+rVV10 is usually too narrow, so it needn't be nearer the real one than the gap without."], "caution": "Some of these results are doubtful; see the notes after them.", "values": {"host_band_gap_eV": 1.62, "stable_charges": [0, -1], "transition_levels": [{"charges": "0/-1", "above_valence_band_eV": 0.03, "below_conduction_band_eV": 1.59, "kind": "shallow acceptor"}], "formation_energy_with_fermi_level_at_valence_band_top_eV": {"0": 0.89, "-1": 0.92}, "formation_energy_with_fermi_level_in_mid_gap_eV": 0.11, "growth_for_these_energies": {"favours_the_defect": "most", "chemical_potentials_from_elements_at_0_K_eV": {"Mg": -0.82, "Al": -0.47}, "in_equilibrium_with": ["elemental Sb", "solid AlSb from the Materials Project", "solid Mg₃Sb₂ from the Materials Project"]}}, "structure": {"cell": {"a": 7.675, "b": 13.308, "c": 7.675, "beta": 109.31}, "sites": [["In", "4a", 0, 0.0856, 0], ["Al", "4a", 0.0003, 0.253, 0.5006], ["Al", "4a", 0.0006, 0.4171, 1.0001], ["Sb", "4a", 0.1111, 0.4177, 0.3686], ["Sb", "4a", 0.1311, 0.2583, 0.8701], ["Sb", "4a", 0.1344, 0.0909, 0.3869]], "relaxed_in": "r²SCAN+rVV10", "starting_structure": "a calculated one from the Alexandria database"}, "ground_state": {"method": "r²SCAN+rVV10", "program": "our DFT code", "energy_above_hull_meV_per_atom": 1, "magnetic_order": "none"}, "notes_on_the_results": {"notes": ["Charges from +1 to −1 were calculated, in a supercell of 48 atoms whose images lie 11.7 Å apart. There, at one mean-value k-point, away from Γ, VASP relaxed nine defect structures with PBEsol, and then, with r²SCAN+rVV10, the best at each charge that the defect held. A relaxation stops, often at its first step in the second functional, once it is predicted to gain under 4 meV more in the first or 8 meV in the second, and that gain is counted. One that runs out of steps may have up to 50 meV left. The size correction (after Kumagai and Oba) uses a static permittivity of 12.8 to 12.9 by axis. Of two sites it is on the one that is lowest at a charge of −1, by 0.04 eV in PBEsol. Its other charges were started only there, and on another site its levels may differ.", "Aligned by the mean electrostatic potential, HSE06's valence-band top lies 0.18 eV below r²SCAN+rVV10's, and its conduction-band bottom 0.12 eV above r²SCAN+rVV10's, whose gap is 1.32 eV with the supercell's settings. These values leave out spin–orbit coupling, which narrows the ground state's gap by 0.21 eV. Unless it is said below, a deep level stays put while those edges move, so its depth changes by that edge's shift.", "The level (0/−1) is shallow: no deeper state of its hole was found by a search that began in PBEsol, and a hydrogen-like model with a calculated band mass of 0.35 free-electron masses binds it by roughly 0.029 eV.", "At a charge of −1, it has 4 Sb at 2.75 Å, where Al had 4 Sb at 2.67 Å.", "These energies put the crystal 1 meV per atom above its competing phases of other formulas, which is within the functional's error, so it is taken as level with them, which narrows the chemical potentials' range or fixes them.", "With the Fermi level less than 0.70 eV below the conduction-band bottom its energy is below zero, so it would form until it had pushed the Fermi level back."]}, "run_times": {"this_property": ["Our DFT code, r²SCAN single point, 2 runs (12 atoms): 11 s (3×3×3 k-mesh) and 29 s (5×5×5 k-mesh) on 4 vCPUs (AMD EPYC).", "Our DFT code, r²SCAN single point with band energies (12 atoms, 3×3×3 k-mesh, bands at 72 k-points): 20 s on 16 vCPUs (AMD EPYC).", "Our DFT code, r²SCAN single point with band energies, 3 runs (12 atoms): from 13 s (3×3×3 k-mesh, bands at 8 k-points) to 20 s (4×4×4 k-mesh, bands at 4 k-points) on 4 vCPUs (AMD EPYC), summing to 53 s.", "Our DFT code, HSE06 single point with band energies (12 atoms, 36 k-points, bands at 2 k-points): 2.5 min on 16 vCPUs (AMD EPYC).", "Our DFT code, r²SCAN DFPT Γ-point phonons, permittivity and Born charges with their ground state (12 atoms, 4×4×4 k-mesh, 6×6×6 k-mesh for the density and further k-points of its own for the field's response): 7.3 min on 16 vCPUs (AMD EPYC).", "pydefect, finite-size charge corrections, 8 runs: 2 s each on 4 vCPUs (AMD EPYC), summing to 16 s.", "Its runs, timed or not, include those on the perfect crystal, and any on an element, but not those behind its hull of competing phases."]}}